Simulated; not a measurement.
{"formula": "VO(HPO4)·4H2O", "space_group": "P-1", "property": "magnetic ground state among collinear orders", "method": {"name": "r²SCAN+U+rVV10 (U = 1 eV on V)", "program": "dft", "known_error": "On oxides and halides with a U in our tests, it told rightly whether a magnet has a net moment or is an antiferromagnet in 158 of 184, missed measured ordered moments by 0.3 μB on average, and gave an order to 10 of 11 that really have none. Its competing phases and elements may have used any of our builds. Put on one zero, their energies agreed within 0.13 meV per atom in nine of ten, but about one magnetic run in fifty ended in another state."}, "notes": ["The moments are spins alone, and a site's is that within a sphere whose radius is about 0.4 of its atom's shortest bond.", "A label such as V1 counts that element's sites, in the structure's order.", "A U can give moments to a compound with one d electron that really has none, as it does the metal SrVO₃, and VO₂, whose ions really pair."], "caution": "Some of these results are doubtful; see the notes after them.", "structure": {"cell": {"a": 6.358, "b": 8.758, "c": 13.073, "alpha": 79.9, "beta": 76.72, "gamma": 71.4}, "sites": [["V", "2i", 0.146, 0.4947, 0.1979], ["V", "2i", 0.2458, 0.8788, 0.6915], ["H", "2i", 0, 0.2472, 0.4393], ["H", "2i", 0.0588, 0.1818, 0.6153], ["H", "2i", 0.0759, 0.1765, 0.7365], ["H", "2i", 0.0785, 0.2384, 0.8981], ["H", "2i", 0.1825, 0.2214, 0.0573], ["H", "2i", 0.1562, 0.6094, 0.4952], ["H", "2i", 0.177, 0.5239, 0.9586], ["H", "2i", 0.1594, 0.7794, 0.1029], ["H", "2i", 0.2215, 0.8629, 0.4854], ["H", "2i", 0.2012, 0.3587, 0.5115], ["H", "2i", 0.2499, 0.0605, 1.0047], ["H", "2i", 0.3131, 0.8401, 0.9377], ["H", "2i", 0.3611, 0.989, 0.461], ["H", "2i", 0.4011, 0.4352, -0.0071], ["H", "2i", 0.3935, 0.3627, 0.6257], ["H", "2i", 0.4379, 0.8588, 0.2456], ["H", "2i", 0.432, 0.3809, 0.4494], ["H", "2i", 0.4825, 0.8347, 0.0123], ["P", "2i", 0.2829, 0.1166, 0.2672], ["P", "2i", 0.3753, 0.4993, 0.7558], ["O", "2i", 0.0343, 0.7389, 0.1493], ["O", "2i", 0.0529, 0.7207, 0.4889], ["O", "2i", 0.0515, 0.1197, 0.335], ["O", "2i", 0.0786, 0.4969, 0.3227], ["O", "2i", 0.149, 0.1262, 0.6705], ["O", "2i", 0.1469, 0.5127, 0.8304], ["O", "2i", 0.2032, 0.865, 0.8179], ["O", "2i", 0.2349, 0.178, 0.9892], ["O", "2i", 0.2504, 0.5003, 0.0203], ["O", "2i", 0.2738, 0.2587, 0.181], ["O", "2i", 0.3047, 0.9131, 0.5166], ["O", "2i", 0.3161, 0.4101, 0.5127], ["O", "2i", 0.3223, 0.8561, 0.0087], ["O", "2i", 0.3651, 0.6432, 0.6696], ["O", "2i", 0.3794, 0.9631, 0.2042], ["O", "2i", 0.4358, 0.1087, 0.3441], ["O", "2i", 0.4475, 0.343, 0.6952], ["O", "2i", 0.4504, 0.5274, 0.1756]], "relaxed_in": "r²SCAN+U+rVV10 (U = 1 eV on V)", "starting_structure": "a calculated one from the Materials Project"}, "values": {"magnetic_order": "ferromagnetic", "kind_of_order_is_decided_in_this_method": false, "net_moment_μB_per_formula_unit": 1.0, "magnetisation_T": 0.07, "site_moments_μB": {"V1": 0.72, "V2": 0.73, "O4": -0.13, "O7": -0.13}, "list_of_orders": [{"order": "spins opposed in all of the V1–V2 pairs at 4.54 Å, none of the V2–V2 pairs at 5.76 Å and none of the V1–V1 pairs at 5.86 Å", "energy_meV_per_magnetic_atom": -0.1}, {"order": "spins opposed in all of the V1–V2 pairs at 4.54 Å, all of the V2–V2 pairs at 5.76 Å and none of the V1–V1 pairs at 5.86 Å", "energy_meV_per_magnetic_atom": -0.1}, {"order": "spins opposed in all of the V1–V2 pairs at 4.54 Å, none of the V2–V2 pairs at 5.76 Å and all of the V1–V1 pairs at 5.86 Å", "energy_meV_per_magnetic_atom": -0.1}, {"order": "parallel spins", "energy_meV_per_magnetic_atom": 0}]}, "ground_state": {"method": "r²SCAN+U+rVV10", "program": "dft", "energy_above_hull_meV_per_atom": 3}, "notes_on_the_results": {"notes": ["By their coarse meshes of k-points, the list's energies can be several meV off.", "The lowest orders that were compared lie within 1 meV per magnetic atom of each other, so in this method the crystal would order only below about 10 K, if at all, unless other pairs of spins couple more strongly.", "The magnetic order is undecided, since the lowest states are too close to rank with confidence. One of them has opposed spins and no net moment, and the values are for another.", "This is the lowest state found from 35 collinear starts. The list's distances and energies, per V, are from rougher runs with fewer k-points, on the structure relaxed from parallel spins. The differences below zero are too small for those runs to tell, and the lowest had no final run. In the rougher runs, an opposed order at −0.1 meV per V has a gap in r²SCAN+U+rVV10 that is 0.13 eV wider than parallel spins'. The list leaves out further states, from −0.1 up.", "The electrons with a U may settle in several states, and this is the lowest that a search found in this cell."]}}